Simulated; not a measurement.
{"formula": "Ti2Ge", "space_group": "Pnma", "property": "a calculation that gave no result", "of": {"calculation": "magnetocrystalline anisotropy", "settings": {"functional": "r2SCAN", "self-consistent": false}}, "method": {"name": "magnetocrystalline anisotropy, for the crystal as relaxed in r²SCAN", "program": "dft"}, "caution": "The crystal's structure or ground state is in some doubt; see the notes after the results.", "structure": {"cell": {"a": 5.416, "b": 4.279, "c": 8.23}, "sites": [["Ti", "4c", 0.1069, 0.25, 0.1929], ["Ti", "4c", 0.1547, 0.25, 0.5379], ["Ge", "4c", 0.184, 0.25, 0.864]], "relaxed_in": "r²SCAN", "starting_structure": "a calculated one from the Open Quantum Materials Database"}, "ground_state": {"method": "r²SCAN", "program": "dft", "energy_above_hull_meV_per_atom": 68, "magnetic_order": "antiferromagnetic", "kind_of_order_is_decided_in_this_method": false}, "notes_on_the_results": {"notes": ["The anisotropy is not settled, since the spins' response to spin–orbit coupling could not be solved.", "The remaining notes are on the crystal's structure and ground state.", "The crystal lies 68 meV per atom above another structure of this formula, one from Alexandria in space group P-62m.", "The magnetic order is undecided, since the lowest states are too close to rank with confidence. DFT often gives a metal weak moments that the real one lacks, so this one's may not be real."]}, "run_times": {"this_calculation": ["r²SCAN single point with force-theorem magnetic anisotropy, stopped by an error (12 atoms, 315 k-points, spin-polarised): 94 s on 16 vCPUs (AMD EPYC)."]}}